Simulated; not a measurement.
{"formula": "La2Co4GaAl", "space_group": "P-3m1", "property": "relaxed structure and formation energy", "method": {"name": "r²SCAN", "program": "dft", "known_error": "On magnetic metals in our tests, it missed measured formation enthalpies by 0.08 eV per atom and volumes by 2% on average. Its competing phases and elements may have used any of our builds. Put on one zero, their energies agreed within 0.13 meV per atom in nine of ten, but about one magnetic run in fifty ended in another state."}, "notes": ["A learned potential took the relaxation's first steps, and DFT finished it. No distortion of lower symmetry was looked for, except any that an order of spins or orbitals brings, so the crystal may be unstable against one.", "The hull is built from a list of measured and predicted phases of these elements, in the same method. Most of those were relaxed by a learned potential and then loosely by DFT, which in a few left the potential's cell as it was.", "In our tests the cohesive energies of 22 transition metals missed by 0.4 eV per atom on average, and a compound carries its elements' errors in proportion.", "The states at the Fermi level are averaged over about 0.1 eV.", "A label such as Co1 counts that element's sites, in the structure's order.", "Our list of phases has no other structure of this formula, so none was compared.", "r²SCAN puts the magnetic metals Cr, Fe and Co too low in energy beside many of their compounds, so one that has been made can seem unstable, most of all where that element is among its competing phases. In our tests, the formation energies of CoSb, Co₂P, Zr₂Co, HfCo₂, FeGe, FeSi and Cr₃Si lay about 0.1 to 0.2 eV per atom above measured ones, but those of Pt's alloys with Cr or Fe (CrPt₃, FePt, FePt₃ and Fe₃Pt) lay about as far below.", "r²SCAN can give a metal moments that are too large, or that the real one lacks, and can choose the wrong order."], "structure": {"cell": {"a": 4.202, "c": 10.277}, "sites": [["La", "2d", "1/3", "2/3", 0.2504], ["Co", "2d", "1/3", "2/3", 0.5176], ["Co", "2d", "1/3", "2/3", 0.9837], ["Ga", "1a", 0, 0, 0], ["Al", "1b", 0, 0, 0.5]], "relaxed_in": "r²SCAN", "before_relaxation": {"source": "a calculated one from the Open Quantum Materials Database", "space_group": "P-3m1", "cell": {"a": 4.228, "c": 9.653}, "sites": [["La", "2d", "1/3", "2/3", 0.2499], ["Co", "2d", "1/3", "2/3", 0.5258], ["Co", "2d", "1/3", "2/3", 0.978], ["Ga", "1a", 0, 0, 0], ["Al", "1b", 0, 0, 0.5]]}}, "values": {"formation_energy_eV_per_atom": -0.229, "energy_above_hull_meV_per_atom": 98, "cohesive_energy_eV_per_atom": 4.38, "band_gap_eV": 0.0, "states_at_fermi_level_per_eV_per_atom": 0.57, "unenhanced_sommerfeld_coefficient_mJ_per_K2_per_mol_of_atoms": 1.35, "density_g_per_cm3": 6.45, "volume_Å3_per_atom": 19.65, "magnetic_order": "ferromagnetic", "kind_of_order_is_decided_in_this_method": true, "net_moment_μB_per_formula_unit": 6.1, "dimensions_of_bonding": 3, "is_polar": false, "nearest_neighbours_Å": {"Co–Al": 2.43, "Co–Ga": 2.43, "La–Co": 2.74}, "neighbours": {"La": "8 Co (2 at 2.74 to 2.75 and 6 at 3.40 to 3.42 Å, the nearest two 180° apart), 3 Al at 3.53 Å and 3 Ga at 3.54 Å", "Co1": "3 Al at 2.43 Å, 3 Co at 2.45 Å and 4 La (1 at 2.75 and 3 at 3.40 Å)", "Co2": "3 Ga at 2.43 Å, 3 Co at 2.45 Å and 4 La (1 at 2.74 and 3 at 3.42 Å)", "Ga": "6 Co at 2.43 Å and 6 La at 3.54 Å [distorted icosahedron]", "Al": "6 Co at 2.43 Å and 6 La at 3.53 Å [distorted icosahedron]"}, "lowest_mixture_of_other_formulas": [{"formula": "LaCo13", "space_group": "Fm-3c", "share_of_atoms": 0.35, "formation_energy_eV_per_atom": -0.012, "structure_is_from": "the Materials Project"}, {"formula": "La5Ga3", "space_group": "P4/ncc", "share_of_atoms": 0.333, "formation_energy_eV_per_atom": -0.557, "structure_is_from": "the Materials Project"}, {"formula": "CoAl", "space_group": "Pm-3m", "share_of_atoms": 0.25, "formation_energy_eV_per_atom": -0.537, "structure_is_from": "the Materials Project"}, {"formula": "LaCo3", "space_group": "R-3m", "share_of_atoms": 0.067, "formation_energy_eV_per_atom": -0.036, "structure_is_from": "Alexandria"}], "energy_above_that_mixture_meV_per_atom": 98}, "notes_on_the_results": {"notes": ["The formation energy is relative to double hcp La, ferromagnetic fcc Co (lower in r²SCAN than its usual form), α-Ga and fcc Al."]}, "run_times": {"relaxation_and_ground_state": ["The learned potential PET-OMat, first guess at the structure, which DFT may not use (8 atoms): 9 s on 4 vCPUs (AMD EPYC).", "r²SCAN single point, 10 runs (8 atoms): from 9 s (400 k-points, light settings) to 35 s (576 k-points, spin-polarised) on 4 vCPUs (AMD EPYC), summing to 3.3 min.", "r²SCAN single point, 13 runs (spin-polarised, light settings): from 11 s (16 atoms, 200 k-points) to 60 s (32 atoms, 144 k-points) on 16 vCPUs, summing to 4.5 min.", "r²SCAN relaxation, 5 runs (spin-polarised): from 8 s (8 atoms, 243 k-points, 2 steps) to 3.6 min (32 atoms, 75 k-points, 7 steps) on 16 vCPUs (AMD EPYC), summing to 4.8 min.", "r²SCAN single point, 2 runs (8 atoms, 400 k-points, spin-polarised, light settings): 3.5 to 5.7 min each on 4 vCPUs (AMD EPYC).", "r²SCAN single point with band energies (8 atoms, 576 k-points, bands at 192 k-points, spin-polarised): 16 s on 16 vCPUs (AMD EPYC).", "Together these used 3.4 vCPU-hours."]}}